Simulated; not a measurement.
{"formula": "Mg2ZnSeS2", "space_group": "Cmc2_1", "property": "point defect", "of": {"defect": "F on Se's site"}, "method": {"name": "HSE06 supercell at one k-point, with the atoms held where r²SCAN left them after a search in PBEsol, and corrected for its size", "program": "VASP 6.6.1, with our DFT code for the band gap and the permittivities, and pydefect 0.10.1 for the correction", "known_error": "Twenty donors' levels were 0.13 eV from measured ones on average, but the eight deeper than 0.1 eV were 0.3 off and the worst 1.2."}, "notes": ["Charges from +1 to −1 were calculated, in a supercell of 48 atoms whose images lie 9.6 Å apart. There, at one mean-value k-point, away from Γ, VASP relaxed twelve defect structures with PBEsol, and then, with r²SCAN, the best at each charge that the defect held. A relaxation stops, often at its first step in the second functional, once it is predicted to gain under 4 meV more in the first or 8 meV in the second, and that gain is counted. One that runs out of steps may have up to 50 meV left. The size correction (after Kumagai and Oba) uses a static permittivity of 7.0 to 7.6 by axis.", "Only the nearest neighbours are listed, so longer bonds may be left out.", "The remaining notes are on the crystal's structure and ground state.", "The gap in r²SCAN is typically 20 to 30% too narrow, by our tests."], "caution": "Some of these results are doubtful; see the notes after them.", "structure": {"cell": {"a": 11.991, "b": 6.971, "c": 6.532}, "sites": [["Mg", "8b", 0.1706, 0.1625, 0], ["Zn", "4a", 0, 0.3251, 0.4845], ["Se", "4a", 0, 0.3421, 0.8607], ["S", "8b", 0.163, 0.1692, 0.3759]], "relaxed_in": "r²SCAN", "starting_structure": "a calculated one from the Alexandria database"}, "values": {"host_band_gap_eV": 3.81, "stable_charges": null, "transition_levels": [{"charges": "+1/-1", "above_valence_band_eV": null, "below_conduction_band_eV": null}]}, "ground_state": {"method": "r²SCAN", "program": "our DFT code", "energy_above_hull_meV_per_atom": 36, "magnetic_order": "none"}, "notes_on_the_results": {"notes": ["VASP then ran HSE06 on four of the defect's structures and on the perfect cell, with the atoms held. Those are the states that were stable in r²SCAN or might become so, and the hybrid hasn't tested any other charge. The valence-band top is the perfect cell's highest level, moved by r²SCAN's step from its k-point to the true top, and the gap of 3.8 eV is HSE06's by our DFT code.", "As the Fermi level rises through the gap, the defect's charge seems to go from +1 to −1. (+1/−1) isn't settled: at a charge of 0, the study in r²SCAN, with self-interaction taken out, traps its electron, and the hybrid binds it less than that study does, and by under 0.6 eV if at all, on a structure from that study. Whatever that state's energy, the charges +1 and −1 cross 2.94 eV above the valence-band top and 0.87 eV below the conduction-band bottom, so the donor level is at least that deep. The charge of −1 may not be stable at all, since the state at a charge of 0 may lie lower.", "Counting from the valence-band top, the study from r²SCAN's energies, in the same gap, has (+1/0) at 2.71 eV; (0/−1) unsettled at 3.01 eV. That study's energy at a charge of 0 isn't plain r²SCAN's, whose self-interaction tends to spread a carrier. The trapped electron's energy is taken from its orbital, as calculated in the same structure without that carrier.", "At a charge of +1, it has 2 Mg at 1.93 Å, where Se had 2 Zn at 2.46 Å and 2 Mg at 2.57 Å (of which 2 Zn are now 3.56 to 3.66 Å away), and lies 0.9 Å off the site. At a charge of −1, it has 2 Mg at 1.89 Å, where Se had 2 Zn at 2.46 Å and 2 Mg at 2.57 Å (of which 2 Zn are now 3.08 Å away), and lies 1.4 Å off the site, and one Zn atom has moved 0.9 Å towards the defect's site.", "With self-interaction taken out, the study in r²SCAN traps an electron 1.10 eV from the conduction-band bottom, at a charge of 0. Methods can differ by half an eV or more on such a carrier, even on one structure.", "These further numbers aren't settled. A state at a charge of 0 isn't counted, since a carrier is bound less than in r²SCAN with its self-interaction taken out. If it is counted, then by HSE06's own states, at +1, 0 and −1, the metastable (+1/0) lies 0.52 eV below the conduction-band bottom.", "HSE06 often makes so wide a gap too narrow, by a few tenths of an eV or, in the widest, by over 2 eV, so levels may lie further from one edge or both than is given, and one just inside the true gap may be missed."]}, "run_times": {"this_property": ["Our DFT code, r²SCAN single point (12 atoms, 36 k-points): 14 s on 4 vCPUs (Intel Xeon Platinum 8259CL).", "Our DFT code, HSE06 single point (12 atoms, 3×3×3 k-mesh): 29 s on 16 vCPUs (AMD EPYC).", "Our DFT code, r²SCAN single point with band energies (12 atoms, 105 k-points, bands at 4 k-points): 11 s on 4 vCPUs (Intel Xeon 6975P-C).", "Our DFT code, r²SCAN DFPT Γ-point phonons, permittivity and Born charges with their ground state (12 atoms, 36 k-points, further k-points of its own for the field's response): 39 s on 16 vCPUs (AMD EPYC).", "pydefect, finite-size charge corrections, 16 runs: 2 to 3 s each on 4 vCPUs, summing to 35 s.", "Its runs, timed or not, include those on the perfect crystal, and the semilocal search for the defect's structures."]}}